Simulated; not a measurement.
{"formula": "AgZn2WO6", "space_group": "P1", "property": "phonon spectrum", "method": {"name": "harmonic phonons by finite displacements in r²SCAN", "program": "The DFT code for the forces and phonopy 4.13 for the interpolation, with our own scripts for the force constants and sums", "known_error": "In our tests of r²SCAN on magnetic insulators, mostly with a U, the highest optical frequency at Γ, without any longitudinal shift, was typically 1% from the measured one and at worst 35% (17 crystals), and the entropy, which lacks the spins' part, up to 22% too low (4)."}, "notes": ["The force constants are from frozen waves at 8 distinct wavevectors, on a superlattice that is at least 10 Å across.", "The LO–TO splitting is from Born charges and ε∞ found by perturbation theory with PBEsol+U, on the crystal as relaxed in PBEsol+U, with a U of 5 eV on Ag and 6.2 eV on W, so the longitudinal modes and the highest frequency are less sure than the rest.", "The optical frequencies at Γ are without the shift of the longitudinal modes.", "The sums over the modes are given whether or not the crystal survives to each temperature, and leave out anharmonicity, thermal expansion and the spins' part.", "An instability between the calculated wavevectors could be missed, as could a weak one to a uniform strain.", "The Debye temperature is that of a Debye spectrum with the same mean frequency, and can lie far from the usual one, which rests on the sound waves.", "Wavevectors q are in the reciprocal axes of the conventional cell.", "The values leave out spin–orbit coupling.", "The remaining notes are on the crystal's structure and ground state.", "r²SCAN can choose the wrong magnetic order, or give one to a crystal that really has none."], "caution": "Some of these results are doubtful; see the notes after them.", "structure": {"cell": {"a": 5.056, "b": 5.479, "c": 5.577, "alpha": 115.8, "beta": 115.7, "gamma": 89.36}, "sites": [["Ag", "1a", 0, 0, 0], ["Zn", "1a", 0.1709, 0.6865, 0.4522], ["Zn", "1a", 0.783, 0.1769, 0.4634], ["W", "1a", 0.4874, 0.4973, 0.9928], ["O", "1a", 0.1687, 0.2158, 0.8346], ["O", "1a", 0.2528, 0.7138, 0.8367], ["O", "1a", 0.4952, 0.6955, 0.369], ["O", "1a", 0.5648, 0.3355, 0.6704], ["O", "1a", 0.8174, 0.3347, 0.2106], ["O", "1a", 0.8599, 0.8263, 0.2116]], "relaxed_in": "r²SCAN", "starting_structure": "a calculated one from the Materials Project"}, "values": {"has_imaginary_modes": false, "highest_frequency_cm-1": 887, "optical_frequencies_at_gamma_cm-1": [58, 80, 102, 139, 143, 160, 177, 192, 208, 234, 239, 250, 287, 309, 330, 375, 398, 430, 455, 466, 475, 507, 593, 630, 680, 726, 873], "highest_longitudinal_frequency_at_gamma_cm-1": 880, "frequencies_at_zone_boundary_cm-1": {"q = (0, 1/2, 0)": [47, 62, 65, 80, 98, 121, 128, 143, 168, 179, 213, 216, 218, 245, 269, 287, 316, 357, 375, 409, 435, 465, 484, 512, 530, 556, 658, 710, 749, 877], "q = (0, 0, 1/2)": [49, 59, 73, 83, 98, 112, 131, 139, 153, 174, 184, 191, 216, 253, 272, 305, 325, 338, 370, 407, 440, 460, 476, 506, 519, 590, 640, 717, 736, 887], "q = (1/2, 0, 1/2)": [50, 62, 74, 80, 105, 109, 118, 125, 159, 189, 195, 220, 223, 246, 269, 280, 295, 341, 364, 404, 419, 448, 490, 507, 512, 593, 636, 702, 772, 881], "q = (0, 1/2, 1/2)": [52, 62, 73, 88, 96, 107, 127, 148, 175, 185, 197, 210, 238, 252, 269, 294, 318, 357, 373, 392, 451, 463, 492, 502, 526, 552, 686, 712, 728, 876], "q = (1/2, 1/2, 0)": [59, 70, 84, 99, 107, 115, 124, 132, 170, 178, 198, 210, 221, 230, 257, 300, 317, 358, 383, 412, 453, 469, 477, 512, 530, 538, 662, 708, 751, 870], "q = (1/2, 0, 0)": [64, 70, 75, 85, 97, 105, 123, 143, 158, 167, 188, 205, 225, 239, 252, 303, 317, 327, 393, 409, 431, 462, 484, 505, 514, 600, 639, 667, 785, 872], "q = (1/2, 1/2, 1/2)": [64, 70, 85, 96, 100, 106, 126, 132, 154, 185, 196, 203, 218, 249, 264, 293, 306, 348, 397, 427, 453, 467, 484, 498, 528, 544, 678, 692, 750, 871]}, "dispersion_cm-1": {"(ζ, 0, 0)": {"ζ = 0": [0, 0, 0, 63, 80, 103, 142, 143, 161, 177, 202, 221, 235, 244, 271, 303, 309, 344, 396, 426, 431, 457, 472, 504, 514, 617, 631, 680, 758, 874], "ζ = 1/4*": [40, 52, 65, 79, 82, 112, 124, 143, 153, 173, 198, 213, 225, 245, 259, 303, 312, 338, 399, 416, 430, 454, 483, 504, 514, 608, 633, 675, 772, 873], "ζ = 1/2": [64, 70, 75, 85, 97, 105, 123, 143, 158, 167, 188, 205, 225, 239, 252, 303, 317, 327, 393, 409, 431, 462, 484, 505, 514, 600, 639, 667, 785, 872]}, "(0, ζ, 0)": {"ζ = 0": [0, 0, 0, 75, 81, 106, 140, 157, 165, 177, 194, 212, 234, 248, 278, 288, 311, 357, 378, 398, 436, 465, 473, 498, 522, 594, 640, 718, 735, 876], "ζ = 1/4*": [32, 42, 70, 82, 90, 106, 128, 144, 167, 190, 200, 205, 233, 246, 273, 287, 314, 356, 377, 408, 430, 468, 482, 498, 526, 579, 649, 715, 741, 877], "ζ = 1/2": [47, 62, 65, 80, 98, 121, 128, 143, 168, 179, 213, 216, 218, 245, 269, 287, 316, 357, 375, 409, 435, 465, 484, 512, 530, 556, 658, 710, 749, 877]}, "(0, 0, ζ)": {"ζ = 0": [0, 0, 0, 73, 82, 103, 143, 146, 160, 177, 203, 222, 234, 249, 257, 288, 309, 347, 378, 398, 439, 456, 469, 506, 512, 593, 639, 713, 743, 880], "ζ = 1/4*": [40, 46, 68, 81, 87, 111, 125, 144, 160, 181, 196, 211, 222, 243, 261, 292, 323, 339, 373, 410, 440, 457, 471, 506, 516, 591, 640, 715, 741, 882], "ζ = 1/2": [49, 59, 73, 83, 98, 112, 131, 139, 153, 174, 184, 191, 216, 253, 272, 305, 325, 338, 370, 407, 440, 460, 476, 506, 519, 590, 640, 717, 736, 887]}}, "density_of_states": {"bin_width_cm-1": 50, "percent_of_modes": [2, 14, 11, 9, 10, 6, 6, 5, 6, 8, 6, 3, 1, 4, 3, 2, 0, 3]}, "mean_frequency_cm-1": 331, "mean_frequency_by_element_cm-1": {"Ag": 146, "Zn": 174, "W": 180, "O": 440}, "debye_temperature_of_the_mean_frequency_K": 635, "widest_gap_cm-1": 84, "branch_groups": [{"branches": 26, "range_cm-1": [0, 617], "kinetic_energy_percent": {"O": 54, "Zn": 23, "Ag": 12, "W": 11}}, {"branches": 3, "range_cm-1": [630, 785], "kinetic_energy_percent": {"O": 95}}, {"branches": 1, "range_cm-1": [869, 887], "kinetic_energy_percent": {"O": 99}}], "zero_point_energy_meV_per_atom": 61.6, "vibrational_free_energy_meV_per_atom": {"50 K": 61, "100 K": 59, "200 K": 47, "298 K": 27, "600 K": -71, "1000 K": -257}, "vibrational_entropy_J_per_K_mol_atoms": {"50 K": 2.4, "100 K": 7.1, "200 K": 15.9, "298 K": 23.1, "600 K": 38.2, "1000 K": 50.4}, "isochoric_heat_capacity_J_per_K_mol_atoms": {"50 K": 4.4, "100 K": 9.5, "200 K": 16.1, "298 K": 19.6, "600 K": 23.2, "1000 K": 24.3}, "isochoric_specific_heat_at_298_K_J_per_g_K": 0.378, "mean_on_site_force_constant_N_per_m": {"Ag": 189, "Zn": 165, "W": 596, "O": 223}, "rms_displacement_along_one_axis_at_298_K_Å": null, "rms_displacement_along_one_axis_at_0_K_Å": null, "rms_displacement_by_axis_at_298_K_Å": null}, "ground_state": {"method": "r²SCAN", "program": "dft", "energy_above_hull_meV_per_atom": 92, "magnetic_order": "antiferromagnetic"}, "notes_on_the_results": {"notes": ["No mode is imaginary at the wavevectors that were calculated. Between them the interpolation dips to 10i cm⁻¹ in a few modes, which is probably its own error.", "The zone's boundary is listed only where a wave doubles the cell. The softest mode there has 44% of its kinetic energy on Zn, 28% on W and 19% on O. Zn moves furthest.", "The displacements are unsettled and may be far off, and the sums at 50 to 200 K are less sure than the rest, since they rest on the longest waves, which the interpolation makes too soft.", "The forces are those of its calculated antiferromagnetic order at 0 K.", "The dispersion's lines are in the reciprocal axes of the conventional cell, and run from Γ up to the wave that doubles the primitive cell. A point with * is interpolated, which is least sure for the lowest branches, and can make a real mode imaginary. At ζ = 0 the longitudinal modes have their shift for that direction. Here the interpolation may well make the lowest modes too soft.", "The remaining notes are on the crystal's structure and ground state.", "Without a U, the gap in r²SCAN of a compound with moments on an open d shell can be several times too narrow."]}, "run_times": {"this_property": ["r²SCAN single point, 280 runs (spin-polarised): from 18 s (20 atoms, 256 k-points) to 3.5 min (40 atoms, 128 k-points) on 16 vCPUs, summing to 7.3 h.", "PBEsol+U single point, 4 runs (20 atoms, spin-polarised): from 26 s to 32 s (both of those: 48 k-points) on 4 vCPUs (Intel Xeon), summing to 1.9 min.", "PBEsol+U single point (20 atoms, 192 k-points, spin-polarised): 72 s on 16 vCPUs (Intel Xeon).", "PBEsol+U search for the lowest filling of the orbitals, 2 runs (20 atoms, 12 k-points, spin-polarised, light settings): 20 to 29 s each on 4 vCPUs (Intel Xeon).", "PBEsol+U relaxation, 3 runs (20 atoms, spin-polarised): from 43 s (90 k-points, 12 steps) to 68 s (168 k-points, 2 steps) on 16 vCPUs, summing to 2.8 min.", "PBEsol+U single point with band energies, 3 runs (20 atoms, 168 k-points, spin-polarised): from 18 s (bands at 15 k-points) to 2.8 min (bands at 285 k-points) on 16 vCPUs, summing to 3.4 min.", "PBEsol+U DFPT permittivity and Born charges with their ground state (20 atoms, 168 k-points, further k-points of its own for the field's response, spin-polarised): 7.2 min on 16 vCPUs (Intel Xeon).", "phonopy, phonon spectrum and thermal properties from given force constants (10 atoms): 7 s on 4 vCPUs (Intel Xeon).", "phonopy, phonon density of states from given force constants (10 atoms): 5 s on 4 vCPUs (Intel Xeon).", "phonopy, phonon dispersion from given force constants (10 atoms): 2 s on 4 vCPUs (Intel Xeon).", "Together these used 121 vCPU-hours."]}}